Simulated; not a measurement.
{"formula": "CsAg2OsBr8", "space_group": "P-1", "property": "relaxed structure and formation energy", "method": {"name": "r²SCAN+rVV10", "program": "dft"}, "notes": ["The values with spin–orbit coupling rest on a further run, with no atom moved and the spins started along c. All the others leave it out.", "The hull is built from a list of measured and predicted phases of these elements, in the same method. Most of those were relaxed by a learned potential and then loosely by DFT, which in a few left the potential's cell as it was.", "In our tests the cohesive energies of 22 transition metals missed by 0.4 eV per atom on average, and a compound carries its elements' errors in proportion.", "The states at the Fermi level are averaged over about 0.1 eV.", "A label such as Br1 counts that element's sites, in the structure's order.", "The formation energy is relative to bcc Cs, fcc Ag, hcp Os and solid Br₂.", "Our list of phases has no other structure of this formula, so none was compared.", "Without a U, r²SCAN+rVV10 can turn an insulating oxide or halide with moments into a metal.", "The magnetic orders were compared without spin–orbit coupling, which is strong on Os, and can change which is lowest.", "r²SCAN+rVV10 can give a metal moments that are too large, or that the real one lacks, and can choose the wrong order."], "caution": "Some of these results are doubtful; see the notes after them.", "structure": {"cell": {"a": 6.699, "b": 6.795, "c": 8.175, "alpha": 77.81, "beta": 84.7, "gamma": 89.42}, "sites": [["Cs", "1a", 0, 0, 0], ["Ag", "2i", 0.4734, 0.5001, 0.7727], ["Os", "1g", 0, 0.5, 0.5], ["Br", "2i", 0.0206, 0.5447, 0.7922], ["Br", "2i", 0.1916, 0.815, 0.3981], ["Br", "2i", 0.3163, 0.3035, 0.5228], ["Br", "2i", 0.4877, 0.2187, 0.0498]], "relaxed_in": "r²SCAN+rVV10", "before_relaxation": {"source": "a calculated one from the Alexandria database", "space_group": "P-1", "cell": {"a": 6.737, "b": 7.476, "c": 8.922, "alpha": 76.95, "beta": 83.8, "gamma": 88.93}, "sites": [["Cs", "1a", 0, 0, 0], ["Ag", "2i", 0.4911, 0.5146, 0.8048], ["Os", "1g", 0, 0.5, 0.5], ["Br", "2i", 0.0735, 0.5145, 0.7677], ["Br", "2i", 0.179, 0.7938, 0.3949], ["Br", "2i", 0.3168, 0.3251, 0.4676], ["Br", "2i", 0.4888, 0.2205, 0.0321]]}}, "values": {"formation_energy_eV_per_atom": -0.592, "energy_above_hull_meV_per_atom": 42, "cohesive_energy_eV_per_atom": 2.89, "band_gap_eV": 0.0, "states_at_fermi_level_per_eV_per_atom": 0.35, "unenhanced_sommerfeld_coefficient_mJ_per_K2_per_mol_of_atoms": 0.84, "density_g_per_cm3": 5.4, "volume_Å3_per_atom": 30.18, "magnetic_order": "antiferromagnetic", "kind_of_order_is_decided_in_this_method": true, "net_moment_μB_per_formula_unit": 0.0, "formation_energy_with_spin_orbit_eV_per_atom": -0.593, "band_gap_with_spin_orbit_eV": 0.0, "states_at_fermi_level_with_spin_orbit_per_eV_per_atom": 0.41, "dimensions_of_bonding": 3, "is_polar": false, "nearest_neighbours_Å": {"Os–Br": 2.45, "Ag–Br": 2.65, "Cs–Br": 3.58}, "neighbours": {"Cs": "12 Br (10 at 3.58 to 3.83 and 2 at 4.37 Å)", "Ag": "6 Br (5 at 2.65 to 3.04 and 1 at 3.49 Å) [1 more Br at 3.70 Å]", "Os": "6 Br (2 at 2.45 and 4 at 2.49 Å) [OsBr₆ octahedron]", "Br1": "1 Os at 2.49 Å, 1 Ag at 3.04 Å (Os–Br–Ag 93°) and 2 Cs at 3.73 and 3.83 Å", "Br2": "1 Os at 2.45 Å, 1 Ag at 3.49 Å and 1 Cs at 3.58 Å", "Br3": "1 Os at 2.49 Å, 2 Ag at 2.77 and 2.94 Å and 1 Cs at 4.37 Å", "Br4": "2 Ag at 2.65 and 2.66 Å (90° apart) and 2 Cs at 3.69 and 3.75 Å"}, "shortest_distances_of_other_pairs_Å": {"Ag–Ag": 3.76, "Ag–Os": 4.0}, "lowest_mixture_of_other_formulas": [{"formula": "Ag5Br6", "space_group": "C2/m", "share_of_atoms": 0.353, "formation_energy_eV_per_atom": -0.418, "structure_is_from": "Alexandria"}, {"formula": "Cs2OsBr6", "space_group": "I4/mmm", "share_of_atoms": 0.346, "formation_energy_eV_per_atom": -1.138, "structure_is_by_analogy": true}, {"formula": "OsBr5", "space_group": "P-1", "share_of_atoms": 0.269, "formation_energy_eV_per_atom": -0.213, "structure_is_from": "OQMD"}, {"formula": "CsAgBr3", "space_group": "Pm-3m", "share_of_atoms": 0.032, "formation_energy_eV_per_atom": -1.103, "structure_is_from": "the Materials Project"}], "energy_above_that_mixture_meV_per_atom": 42}, "notes_on_the_results": {"notes": ["DFT reaches this structure both by itself and after a learned potential has taken the relaxation's first steps. No distortion of lower symmetry was looked for, except any that an order of spins or orbitals brings, so the crystal may be unstable against one.", "The crystal's relaxation moved far from the starting structure.", "Through its 6 Br, Ag shares edges with 2 Ag and 2 Os. Through its 6 Br, Os shares edges with 4 Ag. That count leaves out Cs."], "on_the_method": {"known_error": "On compounds with a large volume per atom in our tests, it missed measured formation enthalpies by 0.06 eV per atom and volumes by 1.7% on average. Its competing phases and elements may have used any of our builds. Put on one zero, their energies agreed within 0.13 meV per atom in nine of ten, but about one magnetic run in fifty ended in another state."}}, "run_times": {"relaxation_and_ground_state": ["The learned potential PET-MAD, first guess at the structure, which DFT may not use (12 atoms): 11 s on 4 vCPUs (AMD EPYC).", "r²SCAN+rVV10 single point, 26 runs: from 6 s (12 atoms, 54 k-points, light settings) to 1.7 min (24 atoms, 120 k-points, spin-polarised) on 16 vCPUs (Intel Xeon), summing to 11 min.", "r²SCAN+rVV10 relaxation, 4 runs (12 atoms, spin-polarised): from 21 s (48 k-points, 2 steps) to 88 s (120 k-points, 10 steps) on 16 vCPUs (Intel Xeon), summing to 2.7 min.", "r²SCAN+rVV10 single point with band energies (24 atoms, 120 k-points, bands at 184 k-points, spin-polarised): 3.8 min on 16 vCPUs (Intel Xeon).", "r²SCAN+rVV10 single point with density of states (24 atoms, 36 k-points, 288-point k-mesh for the density of states, spin-polarised): 56 s on 16 vCPUs (Intel Xeon).", "r²SCAN+rVV10+SOC single point with density of states (24 atoms, 36 k-points, 288-point k-mesh for the density of states): 5.5 min on 16 vCPUs (Intel Xeon).", "Together these used 6.3 vCPU-hours."]}}